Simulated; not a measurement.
{"formula": "VNi7As2", "space_group": "I4/mmm", "property": "magnetic moments under pressure", "method": {"name": "r²SCAN, from cells of slightly less and more volume with the shape and atoms relaxed, at 0 K", "program": "dft", "known_error": "In our tests of r²SCAN on three strongly magnetic metals, the net moment's fall with pressure was within 12% of the measured one in two of them, but three times too small in YFe₂, and in 29 crystals whose d ln m/d ln V was 1 or more, another meta-GGA found no magnetic order in half, and typically differed by a factor of two in the rest."}, "notes": ["The remaining notes are on the crystal's structure and ground state.", "r²SCAN can give a metal moments that are too large, or that the real one lacks, and can choose the wrong order."], "caution": "The crystal's structure or ground state is in some doubt; see the notes after the results.", "structure": {"cell": {"a": 3.58, "c": 19.198}, "sites": [["V", "2a", 0, 0, 0], ["Ni", "2b", 0, 0, 0.5], ["Ni", "4d", 0, 0.5, 0.25], ["Ni", "8g", 0, 0.5, 0.0903], ["As", "4e", 0, 0, 0.3293]], "relaxed_in": "r²SCAN", "starting_structure": "a calculated one from the Alexandria database"}, "values": {"log_moment_slope_with_log_volume": 2.23, "hydrostatic_bulk_modulus_GPa": 185}, "ground_state": {"method": "r²SCAN", "program": "dft", "energy_above_hull_meV_per_atom": 49, "magnetic_order": "antiferromagnetic", "kind_of_order_is_decided_in_this_method": false}, "notes_on_the_results": {"notes": ["With 2% less and more volume (steps of 0.02 in ln V), and the shape and atoms relaxed, in the same magnetic order, the pressure changes by +3.89 and −3.53 GPa, which is a bulk modulus of 185 GPa. Each 1% of volume changes a by 0.35% and c by 0.31%.", "The integral of the spin density's size, which is 0.11 μB per atom, changes by −4.22% when squeezed and by +4.69% when stretched, so d ln m/d ln V is 2.23.", "The remaining notes are on the crystal's structure and ground state.", "The magnetic order is undecided, since the lowest states are too close to rank with confidence."]}, "run_times": {"this_property": ["r²SCAN relaxation in a fixed cell, 5 runs (20 atoms, 392 k-points, spin-polarised): from 61 s (1 step) to 2.1 min (4 steps) on 16 vCPUs (Intel Xeon), summing to 7.4 min."]}}